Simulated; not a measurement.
{"formula": "WPdPt6", "space_group": "P4/mmm", "property": "electric field gradients and quadrupole couplings", "method": {"name": "r²SCAN", "program": "our DFT code", "known_error": "These runs use's own PAW data, which differ from the ground state's."}, "notes": ["The gradients are for atoms at rest. Vzz is the tensor's principal value of largest size. A coupling is the size of eQVzz/h, for the isotope's tabulated quadrupole moment Q (Stone, IAEA, INDC(NDS)-0833, 2021). A site's number counts its element's sites in the structure's order.", "Spin–orbit coupling is left out, which can move the gradients at and beside W and Pt. In our tests it moved some heavy elements' by next to nothing, and Bi's in Bi₂Se₃ by over half."], "caution": "Some of these results are doubtful; see the notes after them.", "values": {"sites": {"W": {"Vzz_1e21_V_per_m2": -1.14, "asymmetry": 0.0}, "Pd": {"Vzz_1e21_V_per_m2": -1.1, "asymmetry": 0.0, "isotope": "105Pd", "quadrupole_coupling_size_MHz": 17.6, "highest_NQR_line_MHz": 5.27}, "Pt1": {"Vzz_1e21_V_per_m2": -6.04, "asymmetry": 0.0, "Vzz_axis": "along c"}, "Pt2": {"Vzz_1e21_V_per_m2": 1.66, "asymmetry": 0.0, "Vzz_axis": "along c"}, "Pt3": {"Vzz_1e21_V_per_m2": -3.46, "asymmetry": 0.5, "Vzz_axis": "at right angles to c"}}}, "structure": {"cell": {"a": 3.94, "c": 7.839}, "sites": [["W", "1a", 0, 0, 0], ["Pd", "1b", 0, 0, 0.5], ["Pt", "1c", 0.5, 0.5, 0], ["Pt", "1d", 0.5, 0.5, 0.5], ["Pt", "4i", 0, 0.5, 0.2411]], "relaxed_in": "r²SCAN", "starting_structure": "a calculated one from the Alexandria database"}, "ground_state": {"method": "r²SCAN", "program": "our DFT code", "energy_above_hull_meV_per_atom": 5, "magnetic_order": "none"}, "notes_on_the_results": {"notes": ["At Pt2, a coarser mesh of k-points changes the gradient by 8%.", "By Löwdin's projections in our DFT code, Pt1's d orbitals hold 8.90 electrons, and dxy + dx²−y² − (dxz + dyz)/2 − dz² is −0.07, with z along the axis of Vzz; Pt2's d orbitals hold 8.97 electrons, and dxy + dx²−y² − (dxz + dyz)/2 − dz² is +0.04, with z along the axis of Vzz; Pt3's d orbitals hold 8.92 electrons, and dxy + dx²−y² − (dxz + dyz)/2 − dz² is −0.02, with z along the axis of Vzz. These counts move charge from anions to cations, so they compare only between sites with like neighbours, and to about 0.03 electron. A positive imbalance makes Vzz more positive, but uneven p orbitals, which aren't counted, often outweigh it.", "The gradient at Pd, Pt1, Pt2 and Pt3 is what is left of large parts that cancel. In our repeats of gradients over 0.3 × 10²¹ V/m² that passed our other checks, our DFT code's and VASP's sizes differed by over a quarter at 3 of 36 sites of Pd.", "At W and Pd, a coarser mesh of k-points may change the gradient by up to a quarter, or by 0.04 × 10²¹ V/m² where it is small.", "We haven't compared a gradient at W, Pt1, Pt2 and Pt3 with measurement, so the known error doesn't cover it."]}, "run_times": {"this_property": ["Our DFT code, r²SCAN single point with electric field gradients (8 atoms, 3,150 k-points): 62 s on 4 vCPUs (Intel Xeon).", "Our DFT code, r²SCAN single point with electric field gradients on a coarser k-mesh as a check (8 atoms, 1,536 k-points): 64 s on 4 vCPUs (Intel Xeon).", "Our DFT code, r²SCAN single point (8 atoms, 810 k-points): 24 s on 4 vCPUs (AMD EPYC).", "Together these used 10 vCPU-minutes."]}}